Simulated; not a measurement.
{"formula": "AgCuSn2Te4", "space_group": "Fmm2", "property": "electric field gradients and quadrupole couplings", "method": {"name": "r²SCAN+rVV10", "program": "dft", "known_error": "In our tests on 74 crystals, 83 quadrupole couplings of various elements lay typically 10% from the measured ones, and within 25% four times in five, though small ones can be far off."}, "notes": ["The gradients are for atoms at rest. Vzz is the tensor's principal value of largest size. A coupling is the size of eQVzz/h, for the isotope's tabulated quadrupole moment Q (Stone, IAEA, INDC(NDS)-0833, 2021). A site's number counts its element's sites in the structure's order.", "Spin–orbit coupling is left out, which can move the gradients at and beside Sn and Te. In our tests it moved some heavy elements' by next to nothing, and Bi's in Bi₂Se₃ by over half.", "The remaining notes are on the crystal's structure and ground state.", "r²SCAN+rVV10 puts Cu's and Ag's filled d levels too high, so such a compound's gap is typically 0.6 to 1.1 eV too narrow, and can close."], "caution": "Some of these results are doubtful; see the notes after them.", "values": {"sites": {"Ag": {"Vzz_1e21_V_per_m2": -6.67, "asymmetry": 0.38}, "Cu": {"Vzz_1e21_V_per_m2": -2.22, "asymmetry": 0.63, "Vzz_axis": "along a", "isotope": "63Cu", "quadrupole_coupling_size_MHz": 11.8, "highest_NQR_line_MHz": 6.29}, "Sn": {"Vzz_1e21_V_per_m2": 3.49, "asymmetry": 0.63}, "Te1": {"Vzz_1e21_V_per_m2": -24.4, "asymmetry": 0.61}, "Te2": {"Vzz_1e21_V_per_m2": 47.7, "asymmetry": 0.23}}}, "structure": {"cell": {"a": 8.866, "b": 10.718, "c": 10.409}, "sites": [["Ag", "4a", 0, 0, 0], ["Cu", "4a", 0, 0, 0.5017], ["Sn", "8b", 0.25, 0.25, 0.2394], ["Te", "8c", 0, 0.2328, 0.4162], ["Te", "8d", 0.2365, 0, 0.6409]], "relaxed_in": "r²SCAN+rVV10", "starting_structure": "a calculated one from the Alexandria database"}, "ground_state": {"method": "r²SCAN+rVV10", "program": "dft", "energy_above_hull_meV_per_atom": 109, "magnetic_order": "none"}, "notes_on_the_results": {"notes": ["By Löwdin's projections, Cu's d orbitals hold 9.82 electrons, and dxy + dx²−y² − (dxz + dyz)/2 − dz² is +0.01, with z along the axis of Vzz. These counts move charge from anions to cations, so they compare only between sites with like neighbours, and to about 0.03 electron. A positive imbalance makes Vzz more positive, but uneven p orbitals, which aren't counted, often outweigh it.", "At Ag, Sn, Te1 and Te2, a coarser mesh of k-points may change the gradient by up to a quarter, or by 0.04 × 10²¹ V/m² where it is small."]}, "run_times": {"this_property": ["r²SCAN+rVV10 single point with electric field gradients, 2 runs (8 atoms): 29 s (720 k-points) and 39 s (12×12×12 k-mesh) on 16 vCPUs (AMD EPYC).", "r²SCAN+rVV10 single point (8 atoms, 384 k-points): 20 s on 16 vCPUs (AMD EPYC).", "Together these used 23 vCPU-minutes."]}}